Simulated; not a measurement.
{"formula": "BaRu2O6", "space_group": "P-31m", "property": "effective masses", "method": {"name": "r²SCAN without spin–orbit coupling or phonons, as the bare bands' conductivity masses, averaged over each edge's carriers at 300 K", "program": "The DFT code and BoltzTraP2 26.3.1", "known_error": "We have no test on magnets or on bands as narrow as its electrons', whose masses depend strongly on the functional, and whose real carriers often hop as small polarons."}, "notes": ["A carrier's mass is the harmonic mean over directions.", "The distance to the next band is the least at one k-point, among the states within 0.1 eV of the edge.", "The moments are held in their order, which a real crystal may have lost at 300 K. Another order, even of nearly the same energy, can halve or double a heavy mass.", "Coordinates of k are in the reciprocal axes of the conventional cell.", "The remaining notes are on the crystal's structure and ground state.", "r²SCAN can choose the wrong magnetic order, or give one to a crystal that really has none."], "caution": "Some of these results are doubtful; see the notes after them.", "structure": {"cell": {"a": 5.248, "c": 5.636}, "sites": [["Ba", "1a", 0, 0, 0], ["Ru", "2d", "1/3", "2/3", 0.5], ["O", "6k", 0.385, 0, 0.3123]], "relaxed_in": "r²SCAN", "starting_structure": "a calculated one from the Open Quantum Materials Database"}, "values": {"electron_mass_mₑ": 8.0, "electron_masses_by_direction_mₑ": {"in the ab plane": 19, "along c": 3.7}, "electron_density_of_states_mass_mₑ": 7.6, "effective_density_of_conduction_states_at_300_K_per_cm3": 5.2e+20, "conduction_bottom_at": "Γ", "distance_to_the_next_conduction_band_of_its_spin_eV": 0.18, "hole_mass_mₑ": 1.2, "hole_masses_by_direction_mₑ": {"in the ab plane": 0.91, "along c": 2.9}, "hole_density_of_states_mass_mₑ": 2.0, "effective_density_of_valence_states_at_300_K_per_cm3": 7e+19, "valence_top_at": "near k = (0.34, 0.33, 0.02)", "distance_to_the_next_valence_band_of_its_spin_eV": 0.56}, "ground_state": {"method": "r²SCAN", "program": "dft", "energy_above_hull_meV_per_atom": 0, "magnetic_order": "antiferromagnetic"}, "notes_on_the_results": {"notes": ["The gap of these bands, 0.91 eV, is well under HSE06's, 2.19, so their edges may be other states than the real ones, or have other shapes.", "The remaining notes are on the crystal's structure and ground state.", "Without a U, the gap in r²SCAN of a compound with moments on an open d shell can be several times too narrow.", "The ground state leaves out spin–orbit coupling, which is strong on Ru, and can change or remove the moments, and with them the order and any gap."]}, "run_times": {"this_property": ["r²SCAN single point with band energies, 6 runs (9 atoms, 300 k-points, spin-polarised): from 24 s (bands at 129 k-points) to 62 s (bands at 320 k-points) on 16 vCPUs, summing to 4.1 min.", "BoltzTraP2, band interpolation and Boltzmann transport (9 atoms, 10 bands, 623 irreducible k-points): 22 s on 4 vCPUs (AMD EPYC).", "Together these used 67 vCPU-minutes."]}}